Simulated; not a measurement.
{"formula": "GeO2", "space_group": "P3_121", "property": "point defect", "of": {"defect": "S on O's site"}, "method": {"name": "r²SCAN supercell at one k-point, searched from several starting structures in PBEsol, relaxed in VASP, given its energies by single points in our DFT code, corrected for its size, and set against HSE06's band edges, with VASP's changes of energy in a larger supercell of 162 atoms", "program": "VASP 6.6.1 for the supercells' structures, with our DFT code for their energies, our DFT code for the band edges and the permittivity, and pydefect 0.10.1 for the correction", "known_error": "This sort of defect wasn't checked systematically, but donors' levels deeper than 0.1 eV were 0.4 eV from measured ones on average, and anion vacancies' 0.6 eV; formation energies were 0.5 eV off for Schottky and Frenkel pairs, nearly all in halides, and a like calculation of neutral oxygen vacancies was 0.8 eV off; those tests had no larger supercell. All those tests but the oxygen vacancies' had VASP's energies for the supercells, and not our DFT code's. The cells weren't relaxed again in our DFT code, which would usually change the energies only slightly. A capture's relaxation and emission peak are more sensitive to that."}, "notes": ["Charges from +4 to −2 were calculated, in a supercell of 72 atoms whose images lie 10.0 Å apart. There, at one mean-value k-point, away from Γ, VASP relaxed 41 defect structures with PBEsol, and then, with r²SCAN, the best at each charge that the defect held. A relaxation stops, often at its first step in the second functional, once it is predicted to gain under 4 meV more in the first or 8 meV in the second, and that gain is counted. One that runs out of steps may have up to 50 meV left. The size correction (after Kumagai and Oba) uses a static permittivity of 5.9 to 6.0 by axis.", "The remaining notes are on the crystal's structure and ground state.", "A real form can lie above another if it is made at high pressure or temperature. DFT can also misrank two forms, as r²SCAN puts rutile above anatase, and hcp Co above bcc.", "The gap in r²SCAN is typically 20 to 30% too narrow, by our tests."], "caution": "Some of these results are doubtful; see the notes after them.", "values": {"host_band_gap_eV": 5.46, "stable_charges": [4, 3, 1, 0], "further_charges_may_be_stable": true, "transition_levels": [{"charges": "+4/+3", "above_valence_band_eV": 1.14, "below_conduction_band_eV": 4.32}, {"charges": "+3/+1", "above_valence_band_eV": 1.28, "below_conduction_band_eV": 4.19}, {"charges": "+1/0", "above_valence_band_eV": 1.68, "below_conduction_band_eV": 3.79}], "formation_energy_with_fermi_level_at_valence_band_top_eV": {"+4": -4.65, "+3": -3.51, "+2": -2.15, "+1": -0.95, "0": 0.73}, "formation_energy_with_fermi_level_in_mid_gap_eV": 0.73, "growth_for_these_energies": {"favours_the_defect": "most", "chemical_potentials_from_elements_at_0_K_eV": {"S": 0.0, "O": -2.04}, "in_equilibrium_with": ["solid GeS₂ from the Materials Project"]}, "unpaired_electrons": {"+4": 0, "+3": 1, "+1": 1, "0": 0}, "capture_of_a_carrier": {"charge_before": 1, "captures": "electron", "zero_phonon_line_eV": 3.79, "relaxation_energy_eV": 0.92, "mean_phonon_energy_meV": 60, "huang_rhys_factor": null, "classical_barrier_to_nonradiative_capture_eV": null, "emission_peak_if_radiative_eV": 2.87, "emission_width_at_300_K_eV": 0.61}}, "structure": {"cell": {"a": 4.988, "c": 5.676}, "sites": [["Ge", "3a", 0.4511, 0, "1/3"], ["O", "6c", 0.093, 0.6969, 0.4233]], "relaxed_in": "r²SCAN", "starting_structure": "a measured one from the Crystallography Open Database"}, "ground_state": {"method": "r²SCAN", "program": "our DFT code", "energy_above_hull_meV_per_atom": 58, "magnetic_order": "none"}, "notes_on_the_results": {"notes": ["Aligned by the mean electrostatic potential, HSE06's valence-band top lies 0.86 eV below r²SCAN's, and its conduction-band bottom 0.37 eV above r²SCAN's, whose gap is 4.23 eV with the supercell's settings. Unless it is said below, a deep level stays put while those edges move, so its depth changes by that edge's shift.", "The formation energies and levels are from single points in our DFT code with r²SCAN, at the same k-point, on the structures that VASP relaxed: the perfect cell's and the defect's at charges of +4, +3, +2, +1 and 0. The elements' energies are our DFT code's too, as the chemical potentials are. The structures, the spins, the orbitals that decide which states count, the changes in the larger supercell and the relaxation that follows a capture are VASP's. So are r²SCAN's own gap and band edges above.", "With r²SCAN, VASP also relaxed the states that are stable or nearly so in a larger supercell, of 162 atoms whose images lie 14.3 Å apart, and corrected them likewise. That changed their energies by +0.97 eV at +4, +0.29 eV at +3, +0.06 eV at +2, −0.01 eV at +1 and −0.05 eV at 0. The results include those changes, while the structures, the relaxation that follows a capture and any other state's energy are the first cell's. Counting from the valence-band top, the first cell alone gave (+4/+1) at 1.56 eV; (+1/0) at 1.72 eV.", "The level (+3/+1) takes more than one electron at once, but there the charge +2 lies 0.08 eV higher, so near that a negative U isn't shown.", "At a charge of 0, it has 2 Ge at 2.16 Å, where O had 2 Ge at 1.75 Å, and lies 0.6 Å off the site. At a charge of +1, with one unpaired electron and 67% of the atoms' spin on one S, it has 2 Ge at 2.27 Å, where O had 2 Ge at 1.75 Å, and lies 0.6 Å off the site. At a charge of +3, with one unpaired electron and 60% of the atoms' spin on one S, it has 1 O at 1.55 Å, where O had 2 Ge at 1.75 Å, and lies 1.4 Å off the site, and 2 Ge atoms have moved 1.2 to 1.4 Å off their sites. At a charge of +4, it has 2 O at 1.58 to 1.76 Å, where O had 2 Ge at 1.75 Å, and lies 2.5 Å off the site, and 2 Ge atoms have moved 1.3 to 1.5 Å off their sites.", "At a charge of +2 it or the atoms near it can rearrange, but the best such structure that was found misses being stable by 0.08 eV where it comes nearest: it has 1 O at 1.61 Å, where O had 2 Ge at 1.75 Å, and lies 0.7 Å off the site, and one Ge atom has moved 1.4 Å off its site.", "At a charge of +1 the defect can capture an electron from the conduction-band bottom, which frees 3.79 eV. The atoms then move, by 2.1 amu^½ Å in mass-weighted distance, and give 0.92 eV to phonons, so the emission peaks at 2.87 eV. Of that relaxation, 0.32 eV is the correction for the cell's size, mostly for the ions' polarisation beyond it. The motion and its forces are only those within the cell. By the forces that set off that motion, the phonons' mean energy is 60 meV. That makes the band 0.55 eV wide at half its height in the cold, and 0.61 eV at 300 K. The classical barrier to capture and the Huang–Rhys factor are too sensitive to the small forces that were left on the initial structure to be given. Any error in HSE06's gap passes into these energies. Stiff modes rule the phonons' mean energy, so a Huang–Rhys factor made from it would be a lower bound. In our tests in GaN, this method's emission peaks were 0.15 to 0.9 eV too low.", "At a charge of +4 at least one starting structure didn't settle, or rearranged the whole cell, and is left out.", "O₂ is taken as no richer than at 1000 K and 1 bar, and all else is at 0 K. With the Fermi level less than 1.17 eV above the valence-band top its energy is below zero, so it would form until it had pushed the Fermi level back.", "The size correction reaches 3.7 eV in the first supercell, so the energy at a charge of +4 and +3 is less sure. No charge more positive than +4 was calculated, though it may reach one, so a level may be missing, and the formation energy too high. At a charge of +4 it has moved so far that it is really an interstitial beside a vacancy. An electron that might trap itself beside it wasn't sought. Only the nearest neighbours are listed, so longer bonds may be left out. HSE06 often makes so wide a gap too narrow, by a few tenths of an eV or, in the widest, by over 2 eV, so levels may lie further from one edge or both than is given, and one just inside the true gap may be missed. The edges' error also passes into the formation energies of charged states, and of those with a shallow or localised carrier.", "The remaining notes are on the crystal's structure and ground state.", "The crystal lies 58 meV per atom above another structure of this formula, one from the Materials Project in space group P4_2/mnm."]}, "run_times": {"this_property": ["Our DFT code, r²SCAN single point, 7 runs: from 4 s (9 atoms, 100 k-points) to 51 s (72 atoms, 1 k-point, spin-polarised, charged cell) on 4 vCPUs, summing to 3.6 min.", "Our DFT code, HSE06 single point with band energies (9 atoms, 4×4×4 k-mesh, bands at 3 k-points): 20 s on 16 vCPUs (AMD EPYC).", "Our DFT code, r²SCAN single point with band energies (9 atoms, 144 k-points, bands at 4 k-points): 5 s on 4 vCPUs (AMD EPYC).", "Our DFT code, r²SCAN DFPT Γ-point phonons, permittivity and Born charges with their ground state (9 atoms, 100 k-points, 100-point k-mesh for the density and further k-points of its own for the field's response): 9 s on 16 vCPUs (AMD EPYC).", "pydefect, finite-size charge corrections, 49 runs: 2 to 3 s each on 4 vCPUs (AMD EPYC), summing to 2.0 min.", "Its runs, timed or not, include those on the perfect crystal, and any on an element, but not those behind its hull of competing phases."]}}